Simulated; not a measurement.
{"formula": "Pb3O2(SO4)", "space_group": "Cmcm", "property": "refractive index and optical absorption", "method": {"name": "r²SCAN+rVV10 by independent particles, moved to HSE06's gap, without excitons, local fields, phonons or spin–orbit coupling", "program": "dft", "known_error": "In our tests on 54 crystals with direct gaps over 1.2 eV, it missed the refractive index measured below the gap by 3% on average, while Abbe numbers were about a quarter too high, and absorption near the edge was often only half the measured."}, "notes": ["If p, d or f levels of Pb form a band edge, spin–orbit coupling mixes them, which can brighten a weak or forbidden transition, though not one that parity forbids, and can shrink the spread between polarisations.", "The onsets share the error of HSE06's gap. In our tests on 56 compounds of Tl, Pb or Bi, HSE06 without spin–orbit coupling missed the measured gap by 0.5 eV on average, and was usually too wide.", "Coordinates of k are in the reciprocal axes of the conventional cell.", "The remaining notes are on the crystal's structure and ground state.", "The gap in r²SCAN+rVV10 is typically 20 to 30% too narrow, by our tests.", "With spin–orbit coupling a gap in r²SCAN+rVV10 is usually too narrow, so it needn't be nearer the real one than the gap without."], "caution": "Some of these results are doubtful; see the notes after them.", "values": {"refractive_index_at_long_wavelengths": 1.99, "electronic_permittivity": 3.97, "refractive_index_at_589_nm": 2.05, "refractive_index_at_589_nm_by_polarisation": {"along a": 2.03, "along b": 2.05, "along c": 2.07}, "birefringence_at_long_wavelengths": 0.037, "birefringence_at_589_nm": 0.04, "abbe_number": 24, "onset_of_direct_absorption_at_1_per_μm_eV": 4.11, "onset_above_band_gap_eV": 0.27, "onset_of_direct_absorption_at_10_per_μm_eV": 4.87, "direct_absorption_at_589_nm_per_μm": 0, "efficiency_of_an_ideal_solar_cell_0.5_μm_thick_by_direct_absorption_percent": 0.0}, "structure": {"cell": {"a": 10.247, "b": 11.634, "c": 5.872}, "sites": [["Pb", "4c", 0, 0.1067, 0.25], ["Pb", "8g", 0.2439, 0.3949, 0.25], ["S", "4c", 0, 0.6363, 0.25], ["O", "8e", 0.1418, 0, 0], ["O", "8f", 0, 0.2922, 0.5434], ["O", "8g", 0.1197, 0.5635, 0.25]], "relaxed_in": "r²SCAN+rVV10", "starting_structure": "a calculated one from the Materials Project"}, "ground_state": {"method": "r²SCAN+rVV10", "program": "dft", "energy_above_hull_meV_per_atom": 49, "magnetic_order": "none"}, "notes_on_the_results": {"notes": ["Every transition is moved up by 0.78 eV, which makes the least direct gap 3.91 eV, as in HSE06. The band gap in HSE06 is 3.84 eV, and without phonons nothing is absorbed between the two.", "The transition across r²SCAN+rVV10's least direct gap, at the zone-boundary point k = (0, 1, 0), is weak: its Kane energy 2|p|²/m is 0.19 eV, as a mean over polarisations (0.00 along a, 0.57 along b and 0.00 along c). The first transition at that point whose mean Kane energy is 1 eV or more lies 2.33 eV higher.", "Some polarisation reaches 1 per μm at 4.04 eV, and at 4.41 eV all of them do, a spread of 0.38 eV. By axis, it is first reached at 4.41 eV along a, 4.04 eV along b and 4.15 eV along c.", "Up to 11 eV, the mean ε₂, smoothed by 0.1 eV, has peaks of 5.0 at 5.7 eV and 5.1 at 7.6 eV.", "Spin–orbit coupling, which is left out, narrows the least direct gap by 0.19 eV, and may move the onsets by as much.", "The remaining notes are on the crystal's structure and ground state.", "Another structure of this formula, a measured one (COD 8103588) in space group P2_1/m, lies 44 meV per atom below the crystal."]}, "run_times": {"this_property": ["HSE06 single point with band energies (20 atoms, 16 k-points, bands at 1 k-point): 20 s on 16 vCPUs (AMD EPYC).", "r²SCAN+rVV10 single point with independent-particle optics (20 atoms, 48 k-points, 12-point k-mesh for the optics, 154 bands, k·p interpolation between the k-points): 83 s on 4 vCPUs (AMD EPYC).", "r²SCAN+rVV10 single point with independent-particle optics (20 atoms, 48 k-points, 1 k-point for the optics, 35 empty bands): 30 s on 4 vCPUs (AMD EPYC).", "Together these used 13 vCPU-minutes."]}}